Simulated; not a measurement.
{"film": "NiAl", "face": "NiAl(110)", "precursor": "Ni(iPr-amd)2", "co_reactants": ["AlH3(N(CH3)3)"], "abbreviations": {"HiPr-amd": "N,N'-diisopropylacetamidine, C8H18N2", "iPr-amd": "N,N'-diisopropylacetamidinate, C8H17N2"}, "about": "A calculated cycle of thermal atomic layer deposition (ALD), in growth on one face of the film itself, so it says nothing of nucleation on another material. Its values are calculated, and use a measurement only where they say so. The precursor and the process may never have been tried, and volatility wasn't calculated. * marks an adsorbed species, (g) a gas and (s) a solid. Formulas show which atoms are joined, and no multiple bonds.", "caveat": "In rev-vdW-DF2's tests of this slab with Cl, CO and an adatom, a finer k-mesh than the energies' moved an energy of adsorption by up to 0.02 eV (1.2%), a wider cell (where the site was the same) by 0.01 eV (1.1%), and more held layers by 0.04 eV (2.9%), where the percentages are of those energies' mean size.", "series": ["Thermal ALD on NiAl(110) with AlH3(N(CH3)3), in which the metal's precursor changes", "Thermal ALD on NiAl(110) from Ni(iPr-amd)2, in which the co-reactant changes", "Thermal ALD from Ni(iPr-amd)2 and AlH3(N(CH3)3), in which the film or its face changes"], "conditions": "Ni(iPr-amd)2 at 10 Pa for 2 s, then AlH3(N(CH3)3) at 100 Pa for 10 s, each followed by 5 s in vacuum.", "method": {"slab": "The slab was cut from the crystal at rev-vdW-DF2's lattice (a = 2.881 Å), and is 6.2 Å thick, with its lowest 50% of atoms held and Al and Ni outermost. In rev-vdW-DF2 it had the lowest surface energy of 8 endings of 5 low-index faces that aren't polar, each in its smallest cell, at chemical potentials midway between those of the film's equilibria with its two neighbouring solids.", "dft": "Plane-wave PAW DFT in our DFT code. Each adsorbed fragment and each step was calculated alone on a slab about 11 to 14 Å wide. Learned potentials proposed poses and paths, and rev-vdW-DF2 gave the structures and the adsorbates' harmonic vibrations. r²SCAN+rVV10, optB88-vdW and RPBE are single points on those. optB88-vdW is close kin to rev-vdW-DF2, so their agreement shows little. RPBE has no dispersion, and can leave a molecule unbound on those structures, which acts as a false barrier to its landing, so its kinetics means little for bulky precursors.", "network": "The steps were listed by rule: the loss of each ligand, the scissions of small fragments, chosen transfers of H and of ligands, and the ways to volatile products. A step outside that list may be faster. A metal complex or silane that any of our cycles doses is taken only in the pose in which it lands, even where a step makes it on the face. Some have a form that is lower by 0.2 to about 2 eV, so such a step can be far too slow. A larger ligand breaks down only by the one or two routes that a rough search with the learned potential PET-MAD found easiest, and takes H in one order. That choice matters: for one Ru precursor, adding other cycles' carbon fragments cut the growth 7 to 600 times, and the precursor's own deposition thousands of times. The co-reactant by itself runs on all this cycle's steps, which depend on the precursor's ligands, so its own deposit, and whether growth counts as self-limited, can differ greatly between cycles on one face.", "rates": "Harmonic transition-state theory, on the adsorbates' own modes less a saddle's lowest, with those under 50 cm⁻¹ raised to that, and ideal gases with their full entropy. There's no tunnelling, and equivalent paths count once. Diffusion and a molecule's landing in its adsorbed state are assumed to have no barrier. An atom joins or leaves a solid, with no barrier, as a bare adatom. On a flat face a lone one usually lies well above the solid, so the last ligand may leave more easily at a real step or island. A metal atom can also do so with one of the face's O, as at a kink, and in a further run with one halogen. Either can give etching, which may or may not be real. Where DFT's layers of a compound film's own elements, or of Al or Zn, gather into islands, atoms also pass straight between those and the solids, which can speed etching as well as growth, though a step's values are a lone adatom's. Other atoms first have to leave theirs.", "simulation": "Our own mean-field rate equations, with 15 sites a nm² and nothing fitted to measurements, ran from the clean face for up to 100 cycles. Residues can go on building up for thousands, so even a growth that isn't marked as still changing may later fall, or stop. By-products never return, one with a metal, Si or B but no C or H leaves no faster than its vapour pressure in that functional allows (where it isn't also a reactant, and the calculated solids and 100 Pa of O2 can make it up; RPBE's is often many powers of ten above the others', and can give false etching), and the face keeps its structure. In a cycle, residues stay on top and block the face, and a solid that their chemical potentials favour is only noted. The precursor was also run by itself, on the steps that all its cycles on this face share, and once more with its metal's carbides, nitrides, oxides and phosphides free to grow and one atomic layer of the film within reach. Any carbon of its own can also become graphite, with no barrier, in a third such run, and in no other. In those three its own O, and its N except on a nitride, are crowded as its other fragments are. No other solid has a surface of its own, so the model can miss the growth of an oxide that ends a real window. The cycles ended sooner only where they repeated exactly, or were very slow to integrate. Any others are marked as still changing if their deposit varied by over 5% plus 0.005 atoms a nm² in the last 30, unless they swing. A swing's mean can depend on the time steps. The metal and each calculated compound of the film's two elements can grow, with no barrier to nucleation or to mixing, though a bare metal atom reaches a compound only through its pure solid, and one atomic layer of the earlier film can react in each cycle, or in the whole of a reactant's run by itself. Many windows rest on that depth. Bare foreign adatoms that are under 1e-20 a site name no solid, unless the face also holds islands of them, or bare carbon chains.", "crowding": "A fragment's binding weakens as in DFT's layers of it, or of one with the same two or more atoms other than H, and steeply beyond the densest, which a small cell can make too sharp for a large ligand. Any other, and NH3, is raised by the layer's spreading pressure times its van der Waals footprint, and if it's volatile by at most its binding. Any attraction in DFT's layers is left out, unless single atoms gather into islands. A gas with a calculated vapour pressure counts as volatile above 1e-4 Pa, a sharp switch that can itself start or stop the growth. Only this cycle's own layers lend their curves, so another cycle on this face may crowd the same fragment differently. A molecule that may lie on top of the layer takes almost no room, so one that evaporates slowly can pile up past a layer. A metal complex's saddle is raised as its reactants are, and any other by the mean of its two sides. There are no hydrogen bonds between unlike species, so NH3 and H2O are hindered too much. In 5678 of our rev-vdW-DF2 calculations of a fragment or a saddle in a layer of another, made after this rule was chosen, the mean rise was 0.52 eV, and 0.80 eV by this rule, whose mean error was 0.50 eV (77% of the rises' mean size). 40% of those layers were of O, CO, Cl or F, and 75% on pure metals. A full layer can jam, since a step's products need their whole size in it, which can give a false lack of growth. Growth can be very sensitive to those sizes: making one residue 7% smaller cut one cycle's a hundredfold, and giving fragments that differ only in H their own sizes, in place of one, moved some onsets by over 200 K, in several functionals alike. The model also assumes that H crowds only H, that bare metal atoms crowd only each other, that a co-reactant's own O, N, halogen, Si, B, Al or Zn species crowd only each other (but for O beside a halide or oxide precursor), and that all the rest crowd each other. In DFT's layers those groups do crowd each other. The assumption stands in for a real layer's defects and for reactions on top of it, so the groups' amounts can add up to more than a real face holds. One further run has a single group. Where a layer was calculated in two cells, and its lone fragment binds more strongly in the wider one than in the narrower, that gain is left out, as is any smaller repulsion. Once off its Al, the alane's amine is crowded with the precursor's residues, on its own layer's curve, but is raised by at most its binding."}, "checks_against_measurements": ["This model missed our pass mark against published processes (70% of each outcome right, and temperatures within 50 K, better than guessing their median and 75% in order). So did an earlier version, whose cases guided its changes. It ran at its own doses, on flat faces, and is fitted to no case, but wasn't built blind to any. Growth counted, self-limited or not, at any temperature that the paper tried, unless one foreign solid stayed favoured. The figures are rev-vdW-DF2's. Its new cases are too few for a pass. Of 6 processes that grew the metal, it grew it in 3, but all of those are just old cases with one more dose. In 6 that grew an oxide or a nitride, it grew no metal, but nothing else either. For 7 precursors, its temperatures of decomposition were a mean 219 K from the published ones (42% of the absolute temperature; +162 K with its sign), or 120 K (23%; +40 K) if their carbon can become graphite, against 85 K for guessing their median. Many of the published ones are only upper bounds, and one is disputed. On the old cases, which are no test of the changes, it grew the metal in 19 of the 24 that did (RPBE in 4, and rev-vdW-DF2 in 2 if every adsorbate crowds every other), and wrongly in 3 of the 11 that didn't. It was off by 78 K (16%; +58 K) in 18 lowest reported temperatures of growth, against 47 K for guessing, and by 267 K (50%; +255 K) in 8 of decomposition, or 126 K (24%; +37 K) with graphite, against 86 K. Temperatures outside 50 to 650 °C count as those ends, and without graphite 9 of the 15 precursors didn't decompose below 650 °C. Most of the processes that grew the metal burn the ligands of Ru, Rh or Ir, and none confirms the model's growth from a chloride, or of a silicide or an aluminide.", "Against the tabulated enthalpies of 26 whole reactions of 12 precursors (halides, carbonyls and RuO₄), for each molecule of precursor, the mean absolute error was 1.57 eV (47% of the mean size) in rev-vdW-DF2, 1.59 (47%) in r²SCAN+rVV10, 1.94 (57%) in optB88-vdW and 1.76 (52%) in RPBE. Every one was too far uphill in every method, so the methods' spread doesn't show this error. VASP repeated three of them in all but RPBE, and was a further 0.05 to 0.36 eV uphill (2% to 13% of the error). In rev-vdW-DF2, 93 differences between them of over 0.3 eV (5.1 on average) were 15% off, and 95% had the right sign. So rev-vdW-DF2 missed our pass mark (0.5 eV and 15%). For 3 that burn two precursors' ligands, the mean absolute error was 5.53 eV (8.9% of the mean size) in rev-vdW-DF2, 4.46 (7.1%) in r²SCAN+rVV10, 5.67 (9.1%) in optB88-vdW and 4.88 (7.8%) in RPBE. So rev-vdW-DF2 missed our pass mark (the same).", "Against 15 barriers of small molecules on Ru, Rh, Ir and NiAl, derived from measurements (three are those of functionals that match molecular beams, one of them RPBE), the mean absolute error was 0.41 eV (46% of the mean size) in rev-vdW-DF2, 0.50 (55%) in r²SCAN+rVV10, 0.35 (39%) in optB88-vdW and 0.16 (18%) in RPBE. On average rev-vdW-DF2 put the 7 from the gas 0.56 eV (77%) too low, the 5 splittings on the surface 0.29 eV (31%) too low and the 3 recombinations 0.28 eV (22%) too high. In rev-vdW-DF2, 29 differences between them of over 0.2 eV (0.87 on average) were 58% off, and 86% had the right sign. So rev-vdW-DF2 missed our pass mark (0.2 eV and 25%, with differences under 50% off and 85% right in sign). RPBE met it. Trends between faces are barely tested. No measured case had a halogen, a precursor or a large ligand, or was on Mo or a silicide.", "Against 9 binding energies of H, O and small molecules on Ru, Rh and Ir, derived from measurements, the mean absolute error was 0.33 eV (29% of the mean size) in rev-vdW-DF2, 0.49 (43%) in r²SCAN+rVV10, 0.33 (29%) in optB88-vdW and 0.29 (25%) in RPBE. In rev-vdW-DF2, all of them were too strong. RPBE's error is mostly that of NH₃ and two alkanes, which it binds too weakly or not at all. In rev-vdW-DF2, 7 differences between them of over 0.2 eV (0.61 on average) were 25% off, and 100% had the right sign. So rev-vdW-DF2 missed our pass mark (0.2 eV and 25%, with differences under 50% off and 85% right in sign). Trends between faces are barely tested. No measured case had a halogen, a precursor or a large ligand, or was on Mo or a compound."], "this_network": {"fragments": 92, "steps": {"with a saddle": 129, "with an estimated top": 1}, "layers": 15}, "how_steps_are_given": "Each functional's list is the reaction energy and the barrier (electronic, in eV), and log10 of the rate constant per second at 200, 300 and 400 °C. All are for the bare face, and count from reactants that lie apart, so crowding changes them. A rate is the constant times each reactant's coverage, and a landing's is for one site at its dose's pressure. The bonds and the prefactor are rev-vdW-DF2's, and the prefactor goes with the electronic barrier at 300 °C. The lists of fastest steps rank only scissions, chosen transfers and desorption, and not additions or most other reverse steps, which may be faster.", "cycle": {"simulation": "rev-vdW-DF2's at 200 °C", "outcome": "the cycles deposit an excess of the co-reactant's metal, off the film's composition, with solid AlN favoured; the co-reactant by itself, from the clean face, goes on depositing its own metal", "its last cycle's balance for each Ni atom, to two figures, without traces but with side reactions, which an endless supply of gas can make huge": "Ni(iPr-amd)2(g) + 9.3e+06 AlH3(N(CH3)3)(g) → 0.02 Ni2Al3(s) + 0.95 NiAl3(s) + 9.3e+06 Al(s) + AlH2(iPr-amd)(g) + 9.3e+06 N(CH3)3(g) + 1.6 CH3CHCH2(g) + 0.42 CH3CCH(g) + CH3CN(g) + 1.4e+07 H2(g) + 0.98 NH3(g)", "route": "One closed route along that cycle's net flows, for one unit of NiAl3. Others run beside it, so its net reaction needn't be the balance.", "net": {"reaction": "Ni(iPr-amd)2(g) + 4 AlH3(N(CH3)3)(g) → NiAl3(s) + AlH2(iPr-amd)(g) + 4 N(CH3)3(g) + 2 CH3CHCH2(g) + CH3CN(g) + 9/2 H2(g) + NH3(g)", "electronic energy, and free energy at 200, 300 and 400 °C with each gas at 1 bar, in eV": {"rev-vdW-DF2": [-1.29, -7.54, -8.74, -9.94], "r²SCAN+rVV10": [-0.99, -7.24, -8.44, -9.64], "optB88-vdW": [-0.66, -6.91, -8.11, -9.31], "RPBE": [-3.44, -9.69, -10.89, -12.1]}, "agreement": "The functionals agree on the sign at 300 °C, where they differ by up to 2.78 eV, or 31% of its mean size.", "by_other_methods": {"about": "Enthalpy at 298 K, partly from measurement. The gases and the solid's free atoms are in each method, in Gaussians, with rev-vdW-DF2's vibrations. The atoms condense by their elements' measured enthalpies of sublimation (CRC Handbook, 2000), and a compound forms from its elements in rev-vdW-DF2. It has no spin–orbit coupling, whose lowering of a heavy atom would put deposition further downhill. No rate or simulation uses it. Against the tabulated enthalpies of 12 reductions of gaseous halides and oxides by H₂, the mean absolute error was 0.46 eV (20% of the mean size) in ωB97M-V, 0.55 (23%) in ωB97M(2) and 0.35 (15%) in CCSD(T). So ωB97M-V missed our pass mark (0.5 eV and 15%). On the 26 reactions by which the slabs' methods were checked, the mean absolute error was 0.72 eV (21% of the mean size) in ωB97M-V, 0.85 (25%) in ωB97M(2) and 0.32 (9.4%) in CCSD(T). On the 3 that burn ligands, the mean absolute error was 1.68 eV (2.7% of the mean size) in ωB97M-V, 1.68 (2.7%) in ωB97M(2) and 0.32 (2.1%) in CCSD(T) (on the 1 that gave a value). No scored case had Rh or Ir. The double hybrid ωB97M(2) can break down on Ni and Co complexes: it gives 4.0 eV for Ni(CO)4 → Ni + 4 CO, over twice CCSD(T)'s 1.9. No scored case had Co.", "enthalpy_at_25_°C_eV": {"ωB97M-V": -1.27, "ωB97M(2)": -0.95}}}, "doses": [{"dose": "Ni(iPr-amd)2", "sum": "Al(s) + Ni(iPr-amd)2(g) + 3 Al* → NiAl3(s) + Al(iPr-amd)* + CH3C(CH)NC(CH3)N* + CH3CHCH2(g) + 2 H2(g)", "steps": [{"step": "Ni(iPr-amd)2(g) → Ni(iPr-amd)2*", "rev-vdW-DF2": [-2.07, 0.0, 3.6, 3.6, 3.6], "r²SCAN+rVV10": [-2.23, 0.0, 3.6, 3.6, 3.6], "optB88-vdW": [-2.36, 0.0, 3.6, 3.6, 3.6], "RPBE": [1.0, 1.0, -15.9, -13.9, -12.5]}, {"step": "Ni(iPr-amd)2* → Ni(iPr-amd)* + iPr-amd*", "rev-vdW-DF2": [-1.42, 0.21, 10.8, 11.2, 11.4], "r²SCAN+rVV10": [-1.31, 0.03, 12.6, 12.7, 12.7], "optB88-vdW": [-1.35, 0.19, 11.0, 11.3, 11.6], "RPBE": [-1.85, 0.27, 10.1, 10.6, 10.9], "bonds_at_the_saddle": "Ni–N 2.82 Å", "log10_prefactor": 13.0}, {"step": "Ni(iPr-amd)* → Ni(CH3CH(CH2)NC(CH3)NCH(CH3)CH3)* + H*", "rev-vdW-DF2": [0.47, 0.75, 6.1, 7.3, 8.1], "r²SCAN+rVV10": [0.25, 0.74, 6.3, 7.4, 8.2], "optB88-vdW": [0.59, 0.84, 5.1, 6.5, 7.4], "RPBE": [0.84, 0.85, 4.8, 6.1, 7.1], "bonds_at_the_saddle": "C–H 1.58 Å", "log10_prefactor": 13.9}, {"step": "Ni(CH3CH(CH2)NC(CH3)NCH(CH3)CH3)* → Ni* + CH3CH(CH2)NC(CH3)NCH(CH3)CH3*", "rev-vdW-DF2": [0.2, 0.42, 7.8, 8.6, 9.2], "r²SCAN+rVV10": [0.34, 0.56, 6.3, 7.4, 8.1], "optB88-vdW": [0.17, 0.42, 7.9, 8.7, 9.2], "RPBE": [0.34, 0.71, 4.8, 6.1, 7.1], "bonds_at_the_saddle": "Ni–N 3.12 Å", "log10_prefactor": 12.3}, {"step": "CH3CH(CH2)NC(CH3)NCH(CH3)CH3* → CH3CH(CH3)NC(CH3)N* + CH3CHCH2*", "rev-vdW-DF2": [-0.24, 0.75, 5.7, 7.1, 8.1], "r²SCAN+rVV10": [-0.3, 0.79, 5.4, 6.8, 7.8], "optB88-vdW": [-0.23, 0.71, 6.2, 7.5, 8.4], "RPBE": [-0.33, 0.94, 3.7, 5.4, 6.7], "bonds_at_the_saddle": "C–N 2.11 Å", "log10_prefactor": 13.7}, {"step": "CH3CH(CH3)NC(CH3)N* → CH3C(CH3)NC(CH3)N* + H*", "rev-vdW-DF2": [0.64, 1.01, 3.4, 5.0, 6.1], "r²SCAN+rVV10": [0.52, 0.98, 3.7, 5.2, 6.3], "optB88-vdW": [0.76, 1.11, 2.3, 4.1, 5.3], "RPBE": [0.81, 1.31, 0.2, 2.3, 3.8], "bonds_at_the_saddle": "C–H 1.79 Å", "log10_prefactor": 13.8}, {"step": "CH3C(CH3)NC(CH3)N* → CH3C(CH2)NC(CH3)N* + H*", "rev-vdW-DF2": [0.08, 0.69, 7.2, 8.2, 8.9], "r²SCAN+rVV10": [0.06, 0.74, 6.7, 7.8, 8.6], "optB88-vdW": [0.04, 0.7, 7.1, 8.1, 8.8], "RPBE": [0.03, 0.84, 5.6, 6.9, 7.8], "bonds_at_the_saddle": "C–H 1.69 Å", "log10_prefactor": 14.3}, {"step": "CH3C(CH2)NC(CH3)N* → CH3C(CH)NC(CH3)N* + H*", "rev-vdW-DF2": [-0.01, 0.68, 5.9, 6.9, 7.7], "r²SCAN+rVV10": [-0.24, 0.53, 7.5, 8.2, 8.8], "optB88-vdW": [0.13, 0.84, 4.2, 5.5, 6.4], "RPBE": [0.38, 1.07, 1.7, 3.5, 4.7], "bonds_at_the_saddle": "C–H 1.62 Å", "log10_prefactor": 12.9}, {"step": "CH3CHCH2* → CH3CHCH2(g)", "rev-vdW-DF2": [0.42, 0.42, 13.0, 13.1, 13.1], "r²SCAN+rVV10": [0.55, 0.55, 11.7, 12.5, 13.1], "optB88-vdW": [0.38, 0.38, 13.0, 13.1, 13.1], "RPBE": [-0.35, 0.0, 13.0, 13.1, 13.1], "log10_prefactor": 16.7}, {"step": "Al(s) → Al*", "reaction_energy_eV": {"rev-vdW-DF2": 0.18, "r²SCAN+rVV10": 0.28, "optB88-vdW": 0.12, "RPBE": 0.33}}, {"step": "Al* + iPr-amd* → Al(iPr-amd)*", "rev-vdW-DF2": [-1.29, 0.78, 4.4, 5.8, 6.8], "r²SCAN+rVV10": [-1.51, 0.89, 3.2, 4.8, 6.0], "optB88-vdW": [-1.28, 0.79, 4.2, 5.7, 6.7], "RPBE": [-2.06, 0.95, 2.6, 4.3, 5.5], "bonds_at_the_saddle": "Al–N 3.40 Å", "log10_prefactor": 12.6}, {"step": "2 H* → H2*", "times": "2", "note": "Its top is the highest of several saddles.", "rev-vdW-DF2": [0.57, 0.78, 5.4, 6.9, 7.9], "r²SCAN+rVV10": [0.86, 0.87, 4.4, 6.1, 7.3], "optB88-vdW": [0.44, 0.78, 5.5, 7.0, 8.0], "RPBE": [0.36, 0.74, 5.8, 7.3, 8.3], "bonds_at_the_saddle": "H–H 1.26 Å", "log10_prefactor": 13.8}, {"step": "H2* → H2(g)", "times": "2", "rev-vdW-DF2": [0.04, 0.04, 11.8, 11.7, 11.6], "r²SCAN+rVV10": [0.04, 0.04, 11.8, 11.7, 11.6], "optB88-vdW": [0.05, 0.05, 11.6, 11.6, 11.5], "RPBE": [-0.01, 0.0, 12.3, 12.1, 11.9], "log10_prefactor": 12.0}, {"step": "Ni* → Ni(s)", "reaction_energy_eV": {"rev-vdW-DF2": -0.96, "r²SCAN+rVV10": -1.2, "optB88-vdW": -0.92, "RPBE": -0.87}}, {"step": "1/3 Ni(s) + Al* → 1/3 NiAl3(s)", "times": "3", "reaction_energy_eV": {"rev-vdW-DF2": -0.74, "optB88-vdW": -0.7, "RPBE": -0.86}}]}, {"dose": "AlH3(N(CH3)3)", "sum": "Al(iPr-amd)* + 4 AlH3(N(CH3)3)(g) + CH3C(CH)NC(CH3)N* → Al(s) + AlH2(iPr-amd)(g) + 3 Al* + 4 N(CH3)3(g) + CH3CHCH2(g) + CH3CN(g) + 5/2 H2(g) + NH3(g)", "steps": [{"step": "AlH3(N(CH3)3)(g) → AlH3(N(CH3)3)*", "times": "4", "rev-vdW-DF2": [-1.94, 0.0, 4.9, 4.9, 4.9], "r²SCAN+rVV10": [-2.34, 0.0, 4.9, 4.9, 4.9], "optB88-vdW": [-1.83, 0.0, 4.9, 4.9, 4.9], "RPBE": [-1.05, 0.0, 4.9, 4.9, 4.9]}, {"step": "AlH3(N(CH3)3)* → AlH2(N(CH3)3)* + H*", "times": "4", "rev-vdW-DF2": [-0.12, 0.1, 12.4, 12.6, 12.7], "r²SCAN+rVV10": [-0.17, 0.09, 12.5, 12.7, 12.8], "optB88-vdW": [-0.08, 0.12, 12.2, 12.4, 12.5], "RPBE": [-0.11, 0.1, 12.4, 12.5, 12.6], "bonds_at_the_saddle": "Al–H 2.33 Å", "log10_prefactor": 13.4}, {"step": "AlH2(N(CH3)3)* → AlH(N(CH3)3)* + H*", "times": "4", "rev-vdW-DF2": [-0.03, 0.16, 11.9, 12.1, 12.3], "r²SCAN+rVV10": [-0.09, 0.15, 12.0, 12.3, 12.4], "optB88-vdW": [0.01, 0.19, 11.6, 11.9, 12.1], "RPBE": [-0.03, 0.16, 11.9, 12.2, 12.3], "bonds_at_the_saddle": "Al–H 2.59 Å", "log10_prefactor": 13.5}, {"step": "CH3C(CH)NC(CH3)N* → CH3C(CH)N* + CH3CN*", "rev-vdW-DF2": [0.34, 1.36, -0.4, 2.0, 3.7], "r²SCAN+rVV10": [0.19, 1.37, -0.5, 2.0, 3.7], "optB88-vdW": [0.35, 1.34, -0.1, 2.2, 3.9], "RPBE": [0.39, 1.5, -1.8, 0.8, 2.7], "bonds_at_the_saddle": "N–C 2.05 Å", "log10_prefactor": 14.0}, {"step": "AlH(N(CH3)3)* → AlH* + N(CH3)3*", "times": "4", "rev-vdW-DF2": [0.06, 0.64, 7.0, 8.1, 8.9], "r²SCAN+rVV10": [0.11, 0.76, 5.7, 7.1, 8.0], "optB88-vdW": [0.04, 0.61, 7.3, 8.4, 9.1], "RPBE": [0.22, 0.49, 8.6, 9.4, 10.0], "bonds_at_the_saddle": "Al–N 3.53 Å", "log10_prefactor": 13.7}, {"step": "N(CH3)3* → N(CH3)3(g)", "times": "4", "rev-vdW-DF2": [1.01, 1.01, 7.0, 8.6, 9.8], "r²SCAN+rVV10": [1.1, 1.1, 6.0, 7.8, 9.0], "optB88-vdW": [1.09, 1.09, 6.1, 7.9, 9.1], "RPBE": [0.15, 0.15, 13.0, 13.1, 13.1], "log10_prefactor": 17.5}, {"step": "CH3C(CH)N* → CH3C(C)N* + H*", "rev-vdW-DF2": [0.48, 1.0, 3.7, 5.3, 6.5], "r²SCAN+rVV10": [0.42, 1.0, 3.6, 5.3, 6.5], "optB88-vdW": [0.52, 1.05, 3.2, 4.9, 6.1], "RPBE": [0.57, 1.1, 2.6, 4.4, 5.7], "bonds_at_the_saddle": "C–H 1.69 Å", "log10_prefactor": 14.1}, {"step": "CH3C(C)N* → CH3CC* + N*", "rev-vdW-DF2": [0.04, 1.23, 1.0, 3.3, 4.9], "r²SCAN+rVV10": [-0.06, 1.27, 0.6, 2.9, 4.6], "optB88-vdW": [0.0, 1.18, 1.7, 3.8, 5.3], "RPBE": [0.15, 1.2, 1.4, 3.6, 5.2], "bonds_at_the_saddle": "C–N 2.08 Å", "log10_prefactor": 14.1}, {"step": "CH3CN* → CH3CN(g)", "rev-vdW-DF2": [1.11, 1.11, 5.4, 7.4, 8.7], "r²SCAN+rVV10": [1.38, 1.38, 2.6, 5.0, 6.7], "optB88-vdW": [1.07, 1.07, 5.9, 7.8, 9.1], "RPBE": [0.13, 0.13, 13.0, 13.1, 13.1], "log10_prefactor": 17.2}, {"step": "AlH* → Al* + H*", "times": "4", "rev-vdW-DF2": [0.31, 0.59, 7.1, 8.2, 8.9], "r²SCAN+rVV10": [0.34, 0.68, 6.2, 7.4, 8.2], "optB88-vdW": [0.37, 0.63, 6.7, 7.8, 8.6], "RPBE": [0.43, 0.7, 5.9, 7.2, 8.1], "bonds_at_the_saddle": "Al–H 2.43 Å", "log10_prefactor": 13.3}, {"step": "Al(iPr-amd)* + H* → AlH(iPr-amd)*", "rev-vdW-DF2": [0.09, 0.19, 11.0, 11.4, 11.6], "r²SCAN+rVV10": [0.13, 0.23, 10.6, 11.1, 11.4], "optB88-vdW": [0.05, 0.17, 11.2, 11.5, 11.8], "RPBE": [0.09, 0.2, 10.9, 11.3, 11.6], "bonds_at_the_saddle": "Al–H 2.57 Å", "log10_prefactor": 13.1}, {"step": "AlH(iPr-amd)* + H* → AlH2(iPr-amd)*", "rev-vdW-DF2": [0.17, 0.22, 11.1, 11.5, 11.8], "r²SCAN+rVV10": [0.21, 0.26, 10.7, 11.2, 11.6], "optB88-vdW": [0.14, 0.21, 11.3, 11.7, 11.9], "RPBE": [0.15, 0.23, 11.1, 11.5, 11.8], "bonds_at_the_saddle": "Al–H 2.34 Å", "log10_prefactor": 13.5}, {"step": "AlH2(iPr-amd)* → AlH2(iPr-amd)(g)", "rev-vdW-DF2": [2.29, 2.29, -5.7, -1.6, 1.3], "r²SCAN+rVV10": [2.74, 2.74, -10.4, -5.5, -2.1], "optB88-vdW": [2.25, 2.25, -5.2, -1.2, 1.6], "RPBE": [1.11, 1.11, 6.9, 8.8, 10.1], "log10_prefactor": 18.6}, {"step": "CH3CC* + H* → CH3CCH*", "rev-vdW-DF2": [-0.39, 0.94, 3.6, 5.4, 6.7], "r²SCAN+rVV10": [-0.33, 0.98, 3.2, 5.1, 6.4], "optB88-vdW": [-0.42, 1.0, 3.0, 4.9, 6.2], "RPBE": [-0.5, 0.85, 4.6, 6.2, 7.3], "bonds_at_the_saddle": "C–H 1.58 Å", "log10_prefactor": 13.7}, {"step": "CH3CCH* + H* → CH3CHCH*", "rev-vdW-DF2": [0.29, 0.96, 2.5, 4.3, 5.6], "r²SCAN+rVV10": [0.42, 1.05, 1.4, 3.4, 4.8], "optB88-vdW": [0.23, 0.96, 2.5, 4.3, 5.6], "RPBE": [0.21, 1.01, 1.9, 3.8, 5.1], "bonds_at_the_saddle": "C–H 1.65 Å", "log10_prefactor": 12.7}, {"step": "CH3CHCH* + H* → CH3CHCH2*", "rev-vdW-DF2": [-0.09, 0.69, 5.5, 6.8, 7.8], "r²SCAN+rVV10": [0.08, 0.76, 4.8, 6.3, 7.3], "optB88-vdW": [-0.15, 0.74, 5.0, 6.4, 7.4], "RPBE": [-0.31, 0.64, 6.1, 7.3, 8.2], "bonds_at_the_saddle": "C–H 1.78 Å", "log10_prefactor": 12.9}, {"step": "CH3CHCH2* → CH3CHCH2(g)", "values": "as above"}, {"step": "2 H* → H2*", "times": "5/2", "values": "as above"}, {"step": "H2* → H2(g)", "times": "5/2", "values": "as above"}, {"step": "H* + N* → NH*", "rev-vdW-DF2": [-0.43, 1.31, -0.5, 1.9, 3.6], "r²SCAN+rVV10": [-0.34, 1.45, -1.9, 0.7, 2.6], "optB88-vdW": [-0.49, 1.34, -0.8, 1.7, 3.4], "RPBE": [-0.57, 1.26, 0.0, 2.4, 4.0], "bonds_at_the_saddle": "N–H 1.53 Å", "log10_prefactor": 13.5}, {"step": "NH* + H* → NH2*", "rev-vdW-DF2": [0.17, 1.14, 1.5, 3.6, 5.1], "r²SCAN+rVV10": [0.35, 1.24, 0.5, 2.8, 4.3], "optB88-vdW": [0.14, 1.17, 1.2, 3.3, 4.8], "RPBE": [0.01, 1.1, 2.0, 4.0, 5.4], "bonds_at_the_saddle": "N–H 1.41 Å", "log10_prefactor": 13.6}, {"step": "NH2* + H* → NH3*", "rev-vdW-DF2": [-0.12, 1.02, 3.1, 5.0, 6.3], "r²SCAN+rVV10": [-0.07, 1.12, 2.0, 4.0, 5.5], "optB88-vdW": [-0.11, 1.03, 3.0, 4.9, 6.2], "RPBE": [-0.32, 0.94, 3.9, 5.6, 6.8], "bonds_at_the_saddle": "N–H 1.65 Å", "log10_prefactor": 13.9}, {"step": "NH3* → NH3(g)", "rev-vdW-DF2": [0.88, 0.88, 6.7, 8.1, 9.1], "r²SCAN+rVV10": [0.98, 0.98, 5.6, 7.2, 8.3], "optB88-vdW": [0.88, 0.88, 6.6, 8.0, 9.0], "RPBE": [0.48, 0.48, 10.9, 11.6, 12.0], "log10_prefactor": 15.8}, {"step": "Al* → Al(s)", "reaction_energy_eV": {"rev-vdW-DF2": -0.18, "r²SCAN+rVV10": -0.28, "optB88-vdW": -0.12, "RPBE": -0.33}}]}]}, "competing_reactions": {"fastest_steps_of_each_reactant_and_ligand": {"Ni(iPr-amd)2*": [{"step": "Ni(iPr-amd)2* → Ni(iPr-amd)* + iPr-amd*", "values": "as above"}, {"step": "Ni(iPr-amd)2* + H* → Ni(iPr-amd)* + HiPr-amd*", "note": "Its top is the highest of several saddles.", "rev-vdW-DF2": [-1.22, 0.49, 7.6, 8.6, 9.2], "r²SCAN+rVV10": [-0.97, 0.64, 6.1, 7.3, 8.1], "optB88-vdW": [-1.18, 0.55, 7.0, 8.1, 8.8], "RPBE": [-2.15, 0.6, 6.5, 7.6, 8.4], "bonds_at_the_saddle": "Ni–N 1.99 Å, N–H 1.46 Å", "log10_prefactor": 12.9}, {"step": "Ni(iPr-amd)2* → Ni(CH3CH(CH2)NC(CH3)NCH(CH3)CH3)(iPr-amd)* + H*", "rev-vdW-DF2": [-0.84, 0.97, 3.9, 5.5, 6.6], "r²SCAN+rVV10": [-0.94, 0.77, 6.1, 7.2, 8.1], "optB88-vdW": [-0.71, 1.09, 2.6, 4.4, 5.7], "RPBE": [-0.17, 1.24, 1.0, 3.1, 4.5], "bonds_at_the_saddle": "C–H 1.60 Å", "log10_prefactor": 14.0}, {"step": "Ni(iPr-amd)2* → Ni(iPr-amd)2(g)", "rev-vdW-DF2": [2.07, 2.07, -0.2, 3.6, 6.2], "r²SCAN+rVV10": [2.23, 2.23, -1.9, 2.2, 5.0], "optB88-vdW": [2.36, 2.36, -3.3, 1.0, 4.0], "RPBE": [-1.0, 0.0, 13.0, 13.1, 13.1], "log10_prefactor": 21.8}], "AlH3(N(CH3)3)*": [{"step": "AlH3(N(CH3)3)* → AlH2(N(CH3)3)* + H*", "values": "as above"}, {"step": "AlH3(N(CH3)3)* → AlH3* + N(CH3)3*", "note": "Its top isn't a converged saddle, but is held where a learned potential's was.", "rev-vdW-DF2": [0.21, 6.3, 7.8, 8.8], "r²SCAN+rVV10": [0.3, 0.92, 5.3, 7.0, 8.1], "optB88-vdW": [0.16, 6.3, 7.8, 8.8], "RPBE": [0.38, 0.64, 8.3, 9.4, 10.2], "log10_prefactor": 15.0}, {"step": "AlH3(N(CH3)3)* → AlH3(N(CH3)3)(g)", "rev-vdW-DF2": [1.94, 1.94, -2.9, 0.6, 3.0], "r²SCAN+rVV10": [2.34, 2.34, -7.1, -2.9, 0.0], "optB88-vdW": [1.83, 1.83, -1.7, 1.6, 3.8], "RPBE": [1.05, 1.05, 6.6, 8.4, 9.6], "log10_prefactor": 17.7}], "iPr-amd*": [{"step": "iPr-amd* → CH3CH(CH2)NC(CH3)NCH(CH3)CH3* + H*", "rev-vdW-DF2": [0.41, 1.2, 1.0, 3.0, 4.4], "r²SCAN+rVV10": [0.22, 1.14, 1.6, 3.5, 4.8], "optB88-vdW": [0.5, 1.31, -0.2, 2.0, 3.6], "RPBE": [0.64, 1.38, -1.1, 1.3, 3.0], "bonds_at_the_saddle": "C–H 1.56 Å", "log10_prefactor": 13.5}, {"step": "iPr-amd* → CH3CH(CH3)NC(CH3)NC(CH3)CH3* + H*", "rev-vdW-DF2": [0.5, 1.2, 1.0, 2.9, 4.3], "r²SCAN+rVV10": [0.32, 1.16, 1.5, 3.3, 4.6], "optB88-vdW": [0.64, 1.33, -0.3, 1.9, 3.4], "RPBE": [0.83, 1.72, -4.5, -1.6, 0.4], "bonds_at_the_saddle": "C–H 1.65 Å", "log10_prefactor": 13.5}], "N(CH3)3*": [{"step": "N(CH3)3* → N(CH3)3(g)", "values": "as above"}, {"step": "N(CH3)3* → CH3N(CH2)CH3* + H*", "rev-vdW-DF2": [0.48, 1.29, 0.3, 2.4, 3.9], "r²SCAN+rVV10": [0.32, 1.23, 0.9, 2.9, 4.4], "optB88-vdW": [0.58, 1.41, -1.0, 1.4, 3.0], "RPBE": [0.74, 1.51, -2.1, 0.5, 2.3], "bonds_at_the_saddle": "C–H 1.55 Å", "log10_prefactor": 13.7}]}, "the_precursor_alone": {"about": "One dose and purge of the precursor on the clean face at 400 °C, in rev-vdW-DF2's simulation.", "gases_given_off_less_taken_up_per_nm2": {"H2(g)": 14, "CH3CN(g)": 4.7, "CH3CHCH2(g)": 4.7, "Ni(iPr-amd)2(g)": -3.7, "CH3CCH(g)": 2.0, "HCN(g)": 1.9, "HiPr-amd(g)": 1.8}, "left_on_each_nm2": {"C2*": 3.0, "N*": 2.9, "Al(iPr-amd)*": 0.051}, "one_of_its_routes": "3/2 NiAl(s) + Ni(iPr-amd)2(g) → 1/2 Ni5Al3(s) + HiPr-amd(g) + CH3CHCH2(g) + CH3CCH(g) + CH3CN(g) + 3/2 H2(g) + N*", "steps": [{"step": "Ni(iPr-amd)2(g) → Ni(iPr-amd)2*", "values": "as above"}, {"step": "Ni(iPr-amd)2* → Ni(iPr-amd)* + iPr-amd*", "values": "as above"}, {"step": "Ni(iPr-amd)* → Ni(CH3CH(CH2)NC(CH3)NCH(CH3)CH3)* + H*", "values": "as above"}, {"step": "Ni(CH3CH(CH2)NC(CH3)NCH(CH3)CH3)* → Ni* + CH3CH(CH2)NC(CH3)NCH(CH3)CH3*", "values": "as above"}, {"step": "CH3CH(CH2)NC(CH3)NCH(CH3)CH3* → CH3CH(CH3)NC(CH3)N* + CH3CHCH2*", "values": "as above"}, {"step": "CH3CH(CH3)NC(CH3)N* → CH3C(CH3)NC(CH3)N* + H*", "values": "as above"}, {"step": "CH3C(CH3)NC(CH3)N* → CH3C(CH2)NC(CH3)N* + H*", "values": "as above"}, {"step": "CH3C(CH2)NC(CH3)N* → CH3C(CH)NC(CH3)N* + H*", "values": "as above"}, {"step": "CH3C(CH)NC(CH3)N* → CH3C(CH)N* + CH3CN*", "values": "as above"}, {"step": "CH3C(CH)N* → CH3C(C)N* + H*", "values": "as above"}, {"step": "iPr-amd* + H* → HiPr-amd*", "rev-vdW-DF2": [0.2, 0.8, 4.5, 6.0, 7.0], "r²SCAN+rVV10": [0.35, 0.91, 3.4, 5.1, 6.2], "optB88-vdW": [0.17, 0.84, 4.1, 5.7, 6.8], "RPBE": [-0.3, 0.78, 4.8, 6.2, 7.2], "bonds_at_the_saddle": "N–H 1.40 Å", "log10_prefactor": 13.1}, {"step": "HiPr-amd* → HiPr-amd(g)", "rev-vdW-DF2": [1.4, 1.4, 4.6, 7.1, 8.8], "r²SCAN+rVV10": [1.47, 1.47, 3.9, 6.4, 8.2], "optB88-vdW": [1.56, 1.56, 3.0, 5.7, 7.6], "RPBE": [0.05, 0.05, 13.0, 13.1, 13.1], "log10_prefactor": 19.4}, {"step": "CH3C(C)N* → CH3CC* + N*", "values": "as above"}, {"step": "CH3CHCH2* → CH3CHCH2(g)", "values": "as above"}, {"step": "CH3CC* + H* → CH3CCH*", "values": "as above"}, {"step": "CH3CCH* → CH3CCH(g)", "rev-vdW-DF2": [2.01, 2.01, -3.4, 0.2, 2.7], "r²SCAN+rVV10": [2.29, 2.29, -6.5, -2.4, 0.5], "optB88-vdW": [1.94, 1.94, -2.7, 0.8, 3.2], "RPBE": [1.13, 1.13, 5.8, 7.8, 9.2], "log10_prefactor": 17.8}, {"step": "CH3CN* → CH3CN(g)", "values": "as above"}, {"step": "2 H* → H2*", "times": "3/2", "values": "as above"}, {"step": "H2* → H2(g)", "times": "3/2", "values": "as above"}, {"step": "Ni* → Ni(s)", "values": "as above"}, {"step": "5/2 NiAl(s) → 1/2 Ni5Al3(s) + Al*", "times": "3/5", "reaction_energy_eV": {"rev-vdW-DF2": 1.19, "r²SCAN+rVV10": 1.42, "optB88-vdW": 1.12, "RPBE": 1.33}}, {"step": "2/3 Ni(s) + Al* → 1/3 Ni2Al3(s)", "times": "3/2", "reaction_energy_eV": {"rev-vdW-DF2": -1.22, "r²SCAN+rVV10": -1.33, "optB88-vdW": -1.2, "RPBE": -1.33}}, {"step": "5/9 Ni2Al3(s) → 2/9 Ni5Al3(s) + Al*", "times": "9/10", "reaction_energy_eV": {"rev-vdW-DF2": 0.91, "r²SCAN+rVV10": 1.05, "optB88-vdW": 0.9, "RPBE": 1.02}}]}, "by_thermodynamics": {"about": "Each reactant's most favourable overall reaction by itself or with the film, whatever its rate, among the calculated solids and this network's gases, by rev-vdW-DF2's free energy at 300 °C.", "Ni(iPr-amd)2": {"reaction": "23/2 NiAl(s) + Ni(iPr-amd)2(g) → 5/2 Ni5Al3(s) + 4 AlN(s) + 15/2 C(s) + 17/2 CH4(g)", "electronic energy, and free energy at 200, 300 and 400 °C with each gas at 1 bar, in eV": {"rev-vdW-DF2": [-12.91, -17.78, -18.63, -19.46], "r²SCAN+rVV10": [-13.22, -18.09, -18.94, -19.77], "optB88-vdW": [-13.97, -18.84, -19.69, -20.52], "RPBE": [-11.65, -16.52, -17.37, -18.2]}, "agreement": "The functionals agree on the sign at 300 °C, where they differ by up to 2.32 eV, or 12% of its mean size."}, "AlH3(N(CH3)3)": {"reaction": "AlH3(N(CH3)3)(g) → AlN(s) + 3 CH4(g)", "electronic energy, and free energy at 200, 300 and 400 °C with each gas at 1 bar, in eV": {"rev-vdW-DF2": [-4.87, -5.97, -6.21, -6.44], "r²SCAN+rVV10": [-5.29, -6.39, -6.63, -6.86], "optB88-vdW": [-4.94, -6.04, -6.27, -6.5], "RPBE": [-4.98, -6.09, -6.32, -6.55]}, "agreement": "The functionals agree on the sign at 300 °C, where they differ by up to 0.42 eV, or 7% of its mean size."}}, "decomposition_in_the_gas": {"method": "Single points in Gaussian bases in our DFT code, on PBE0-D3(BJ) structures, for the single steps that a search with the learned potential OrbMol-v2 found likeliest. Saddles have transition-state theory's rates, and bonds that break without one a ceiling, from rejoining at every collision. The rates are for 10 Pa of the vapour in 100 Pa of N2, and are forward ones alone, so less is lost where the products rejoin. Surfaces, chains and routes of several steps aren't counted, and can be far faster. Against 5 measured rates of silanes' and aluminium alkyls' eliminations at high pressure, the rates were off by a mean factor of 18.1 in ωB97M-V, 19.8 in PBE0-D3(BJ) and 86.0 in r²SCAN-D4. As free-energy barriers, in ωB97M-V, 8 differences between them of over 0.2 eV (0.68 on average) were 29% off, and 100% had the right sign. So ωB97M-V missed our pass mark (tenfold, with differences under 50% off and 85% right in sign). No transition metal's rate was checked, nor the slowing at low pressure. These rates aren't in the simulation.", "Ni(iPr-amd)2": {"no_result": "It isn't given here."}, "AlH3(N(CH3)3)": {"fastest_at_400_°C": "AlH3(N(CH3)3) → AlH3 + N(CH3)3", "log10 of a ceiling on the calculated channels' forward rate per second at 200, 300 and 400 °C": {"ωB97M-V": [2.3, 4.2, 5.3], "PBE0-D3(BJ)": [2.3, 4.2, 5.3], "r²SCAN-D4": [2.0, 4.1, 5.2], "ωB97M(2)": [2.2, 4.2, 5.3], "CCSD(T)": [2.1, 4.1, 5.3]}}}}, "simulated_growth": {"about": "Simulated every 25 °C. Growth is the metal's atoms a nm² in the last cycle, and counts from 0.15. It's unlimited, as in chemical vapour deposition, if it's over 30 or if a dose of the precursor by itself still deposits over a quarter as much after 200 to 1,900 s of it, on the shared steps, which lack any traps or routes that this cycle's add. That deposit may then still be changing, by tenfold or more. What one reactant deposits otherwise is named at about that share, and etching is a net loss of the metal. Such rates assume an endless supply of gas. Self-limited growth needn't be saturated, since the cycle may clear the residues that stop a reactant by itself. A window is where growth is self-limited, the metal's share of the deposit is within 9 at.% of the film's, the precursor doesn't go on depositing with its residues, and no foreign solid is named. One is named only if it's favoured at the end of every dose (in unlimited growth, of the precursor's), among the elements and the incomplete set of compounds, nearly all binary, that were calculated. The face also has to hold over one atom a nm² of each of its foreign elements, even if only in whole ligands, so a solid may be favoured within a window too. Of several, the one that gains most for each of its atoms is named, though another may be more stable. All four functionals put every checked deposition from a halide, a carbonyl or RuO4 too far uphill, by about half of its enthalpy's mean size, so a lack of growth, or etching, may be false even where they agree.", "doubt": "As the precursor lands, a ligand already lets go of much of its hold on the metal, so its binding includes that, and its first barriers aren't those of the whole molecule. Whether a search finds such a form is partly chance, and can make similar precursors' binding differ by over 2 eV. The precursor's carbon has no sink in the model's main runs, so any that stays shuts the face, and limits the growth by assumption. A lack of deposition by the precursor alone, or a window's upper end, is therefore no sign that it's stable. In the other limit, if its carbon can also become graphite with no barrier, which may be too easy, the precursor alone first goes on depositing at 450 °C in rev-vdW-DF2. Only bare C atoms and chains become graphite, so any other fragments can jam the face, and delay that by over 100 K. In optB88-vdW the equations couldn't be integrated at some temperatures up to 400 °C, which count as giving no growth. In rev-vdW-DF2 at 300 to 400 °C a dose converts or removes nearly all of the main solid in the one layer within reach, so with a deeper reach it might go on.", "rev-vdW-DF2": {"outcomes": {"50 to 175 °C": "the cycles deposit an excess of the co-reactant's metal, with solid AlN favoured; the co-reactant by itself, from the clean face, goes on depositing its own metal", "200 to 275 °C": "the cycles deposit an excess of the co-reactant's metal, off the film's composition, with solid AlN favoured; the co-reactant by itself, from the clean face, goes on depositing its own metal", "300 °C": "the cycles deposit an excess of the co-reactant's metal, off the film's composition, with solid AlN favoured; a dose converts or removes nearly all of the main solid within reach, so the amounts may depend on that assumed depth; the co-reactant by itself, from the clean face, goes on depositing its own metal", "325 to 350 °C": "the cycles deposit an excess of the co-reactant's metal, off the film's composition, with solid C favoured; a dose converts or removes nearly all of the main solid within reach, so the amounts may depend on that assumed depth; the co-reactant by itself, from the clean face, goes on depositing its own metal", "375 to 400 °C": "the cycles deposit an excess of the co-reactant's metal, off the film's composition, with solid AlN favoured; a dose converts or removes nearly all of the main solid within reach, so the amounts may depend on that assumed depth; the co-reactant by itself, from the clean face, goes on depositing its own metal", "425 to 475 °C": "the cycles deposit an excess of the co-reactant's metal, off the film's composition, with solid C favoured; a dose converts or removes nearly all of the main solid within reach, so the amounts may depend on that assumed depth; the co-reactant by itself, from the clean face, goes on depositing its own metal", "500 °C": "the cycles deposit an excess of the co-reactant's metal, off the film's composition, with solid C favoured; the co-reactant by itself, from the clean face, goes on depositing its own metal", "525 to 550 °C": "the cycles deposit an excess of the co-reactant's metal, off the film's composition; the co-reactant by itself, from the clean face, goes on depositing its own metal", "575 °C": "the cycles deposit an excess of the co-reactant's metal, off the film's composition; a dose converts or removes nearly all of the main solid within reach, so the amounts may depend on that assumed depth; the co-reactant by itself, from the clean face, goes on depositing its own metal", "600 to 650 °C": "the cycles deposit an excess of the co-reactant's metal, off the film's composition; the co-reactant by itself, from the clean face, goes on depositing its own metal"}, "°C": [100, 150, 200, 250, 300, 350, 400], "Ni in a cycle": [0, 0, 1.4, 3.0, 5.3, 6.8, 5.7], "Al in a cycle": [1300000, 7300000, 13000000, 12000000, 12000000, 11000000, 11000000], "Ni from the precursor alone, with no sink for its carbon": [0, 0.014, 0, 0, 0, 0, 0], "Ni from the precursor alone, if its residues can form solids, and its carbon graphite, with no barrier": [0, 0.014, 0.0052, 0.025, 0.015, 0, 0.019], "atoms from AlH3(N(CH3)3) alone, in one dose after a long exposure of the clean face": [1400000, 14000000, 13000000, 12000000, 12000000, 11000000, 11000000], "C left in broken ligands by its first dose": [16, 15, 11, 11, 7.4, 6.0, 6.1]}, "r²SCAN+rVV10": {"outcomes": {"50 to 75 °C": "no growth of NiAl, with solid AlN favoured", "100 °C": "no growth of NiAl, with solid AlN favoured; the co-reactant by itself, from the clean face, goes on depositing its own metal", "125 to 250 °C": "the cycles deposit an excess of the co-reactant's metal, with solid AlN favoured; the co-reactant by itself, from the clean face, goes on depositing its own metal", "275 °C": "the cycles deposit an excess of the co-reactant's metal, with solid C favoured; the co-reactant by itself, from the clean face, goes on depositing its own metal", "300 to 625 °C": "the cycles deposit an excess of the co-reactant's metal, off the film's composition, with solid AlN favoured; the co-reactant by itself, from the clean face, goes on depositing its own metal", "650 °C": "the cycles deposit an excess of the co-reactant's metal, off the film's composition, with solid C favoured; the co-reactant by itself, from the clean face, goes on depositing its own metal"}, "°C": [100, 150, 200, 250, 300, 350, 400], "Ni in a cycle": [0, 0, 0, 0.08, 0.46, 1.8, 1.8], "Al in a cycle": [0.19, 15, 500, 6900, 92000, 660000, 3800000], "Ni from the precursor alone, with no sink for its carbon": [0, 0, 0, 0, 0, 0, 0], "Ni from the precursor alone, if its residues can form solids, and its carbon graphite, with no barrier": [0, 0, 0, 0, 0.0092, 0, 0], "atoms from AlH3(N(CH3)3) alone, in one dose after a long exposure of the clean face": [0.6, 18, 510, 8900, 95000, 690000, 11000000], "still_changing_in_the_last_cycle": "100 and 225 °C", "C left in broken ligands by its first dose": [16, 16, 12, 11, 10, 10, 9.9], "at_100_°C_where_the_cycles_give_no_growth": {"left_on_each_nm2": {"Al*": 13, "Al(N(CH3)3)*": 3.4, "CH3C(CH)NC(CH3)N*": 3.1}, "most_limiting_step": "The face is still slowly filling with C and N, of which the doses remove less than they bring."}}, "optB88-vdW": {"outcomes": {"50 °C": "the cycles deposit an excess of the co-reactant's metal, with solid AlN favoured; the co-reactant by itself, from the clean face, goes on depositing its own metal", "75 °C": "the equations couldn't be integrated", "100 to 200 °C": "the cycles deposit an excess of the co-reactant's metal, with solid AlN favoured; the co-reactant by itself, from the clean face, goes on depositing its own metal", "225 °C": "the cycles deposit an excess of the co-reactant's metal, off the film's composition, with solid AlN favoured; the co-reactant by itself, from the clean face, goes on depositing its own metal", "250 to 275 °C": "the cycles deposit an excess of the co-reactant's metal, off the film's composition; the co-reactant by itself, from the clean face, goes on depositing its own metal", "300 °C": "the cycles deposit an excess of the co-reactant's metal, off the film's composition; a dose converts or removes nearly all of the main solid within reach, so the amounts may depend on that assumed depth; the co-reactant by itself, from the clean face, goes on depositing its own metal", "325 °C": "the cycles deposit an excess of the co-reactant's metal, off the film's composition, with solid AlN favoured; the co-reactant by itself, from the clean face, goes on depositing its own metal", "350 to 650 °C": "the cycles deposit an excess of the co-reactant's metal, off the film's composition; a dose converts or removes nearly all of the main solid within reach, so the amounts may depend on that assumed depth; the co-reactant by itself, from the clean face, goes on depositing its own metal"}, "°C": [100, 150, 200, 250, 300, 350, 400], "Ni in a cycle": [0, 0, 0, 3.1, 6.1, 12, 14], "Al in a cycle": [170000, 1200000, 5100000, 12000000, 12000000, 11000000, 11000000], "Ni from the precursor alone, with no sink for its carbon": [0, 0.026, 0.023, 0, 0, 0, 0], "Ni from the precursor alone, if its residues can form solids, and its carbon graphite, with no barrier": [0, 0.026, 0.023, 0.015, 0.02, 0, 0.012], "atoms from AlH3(N(CH3)3) alone, in one dose after a long exposure of the clean face": [1000000, 8300000, 13000000, 12000000, 12000000, 11000000, 11000000], "C left in broken ligands by its first dose": [13, 15, 10, 7.7, 2.6, 2.0, 2.3]}, "RPBE": {"outcomes": {"50 to 650 °C": "the cycles deposit an excess of the co-reactant's metal; the co-reactant by itself, from the clean face, goes on depositing its own metal"}, "°C": [100, 150, 200, 250, 300, 350, 400], "Ni in a cycle": [0, 0, 0, 0, 0, 0, 0], "Al in a cycle": [460000, 3700000, 12000000, 12000000, 12000000, 11000000, 11000000], "Ni from the precursor alone, with no sink for its carbon": [0, 0, 0, 0, 0, 0, 0], "Ni from the precursor alone, if its residues can form solids, and its carbon graphite, with no barrier": [0, 0, 0, 0, 0, 0, 0], "atoms from AlH3(N(CH3)3) alone, in one dose after a long exposure of the clean face": [460000, 3700000, 12000000, 12000000, 12000000, 11000000, 11000000], "C left in broken ligands by its first dose": [0, 0, 0, 0, 0, 0, 0]}, "rev-vdW-DF2, if every adsorbate crowds every other": {"50 to 75 °C": "the cycles deposit an excess of the co-reactant's metal, with solid AlN favoured; the co-reactant by itself, from the clean face, goes on depositing its own metal", "100 °C": "the equations couldn't be integrated", "125 to 200 °C": "no growth of NiAl, with solid AlN favoured; the co-reactant by itself, from the clean face, goes on depositing its own metal", "225 °C": "the cycles deposit an excess of the co-reactant's metal, with solid AlN favoured; the co-reactant by itself, from the clean face, goes on depositing its own metal", "250 to 500 °C": "the cycles deposit an excess of the co-reactant's metal; the co-reactant by itself, from the clean face, goes on depositing its own metal", "525 to 600 °C": "the cycles deposit an excess of the co-reactant's metal; the co-reactant by itself, from the clean face, goes on depositing its own metal; the precursor by itself deposits more if its residues can form Ni3C (which is unstable to its elements at 300 °C, and so stands for an impure film)", "625 to 650 °C": "the cycles deposit an excess of the co-reactant's metal; the co-reactant by itself, from the clean face, goes on depositing its own metal"}}, "one_simulated_cycle": {"about": "Cycle 9 of rev-vdW-DF2's simulation at 200 °C, on each nm². Only the largest amounts are given.", "doses": [{"dose": "Ni(iPr-amd)2", "gases_given_off_less_taken_up": {"H2(g)": 3.0, "Ni(iPr-amd)2(g)": -1.4, "CH3CHCH2(g)": 1.4, "CH3CCH(g)": 0.18, "CH3CN(g)": 0.088}, "left_after_its_purge": {"Al*": 13, "CH3C(CH)NC(CH3)N*": 2.4, "Al(iPr-amd)*": 1.4, "N*": 1.3, "CH3CC*": 0.74, "CHCC*": 0.34}, "change_in_solids": {"Al(s)": -5.4, "NiAl3(s)": 1.3, "Ni2Al3(s)": 0.028}}, {"dose": "AlH3(N(CH3)3)", "gases_given_off_less_taken_up": {"H2(g)": 19000000, "AlH3(N(CH3)3)(g)": -13000000, "N(CH3)3(g)": 13000000, "AlH2(iPr-amd)(g)": 1.4, "NH3(g)": 1.4, "CH3CN(g)": 1.3, "CH3CHCH2(g)": 0.76}, "left_after_its_purge": {"Al*": 13, "N*": 1.1, "CH3C(CH)NC(CH3)N*": 1.1, "CH3CC*": 0.9, "CHCC*": 0.15, "CH3C(C)N*": 0.071}, "change_in_solids": {"Al(s)": 13000000}}]}, "simulated_window_up_to_400_°C": {"rev-vdW-DF2": "none", "r²SCAN+rVV10": "none", "optB88-vdW": "none", "RPBE": "none", "agreement": "No functional has one.", "rev-vdW-DF2, if every adsorbate crowds every other": "none"}}